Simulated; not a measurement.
{"series": "A free film of a compound in the phase polar orthorhombic (Pca2₁) with (001) faces, 6 layers of cations thick, at its crystal's own lattice, with 1 × (OH⁻ added on the polarisation's positive face and H⁺ added on its negative one) in the cell", "what_changes": "the compound", "about": "These values are gathered from the members' own records, and the series may have further members that aren't given here. A pair of members is compared in the methods that have both. The methods disagree on it if two put it in opposite orders, each by more than any stated margin, and it's otherwise too close to tell if one is within that margin. Signs are counted likewise. A percentage is null where the mean size is within the margin. Agreement between methods doesn't show that they're right.", "quantities": [{"quantity": "the mean surface energy of its two faces, against free H2O at 0 K, in J/m²", "methods_and_checks": ["Single points, in VASP unless another code is named, on r²SCAN+rVV10 structures that the learned potential PET-MAD searched, at 0 K with static nuclei. One-shot HSE06 is HSE06's energy and levels on r²SCAN+rVV10's orbitals, without self-consistency. It hasn't been checked against measurements. A search with twice the effort, from another seed, found a lower form, by over 0.02 J/m², in 3 of 34 films with an ending or moved ions that keep their phase. The largest gain was 0.09 J/m², or 8% of their mean surface energy. The records give the forms so found, but a film with no such start may have missed as much."], "members": [{"member": "HfO2", "r²SCAN+rVV10": 1.565, "r²SCAN": 1.364, "PBEsol": 1.264, "LDA": 1.367, "one-shot HSE06": 1.282, "HSE06": 1.277}, {"member": "ZrO2", "r²SCAN+rVV10": 1.414, "r²SCAN": 1.231, "PBEsol": 1.149, "LDA": 1.253, "one-shot HSE06": 1.176, "HSE06": 1.174}, {"member": "Hf0.5Zr0.5O2", "r²SCAN+rVV10": 1.472, "r²SCAN": 1.28, "PBEsol": 1.194, "LDA": 1.298, "one-shot HSE06": 1.214, "HSE06": 1.21}], "agreement": {"margin": 0.02, "all methods": {"on_each_member's_sign": {"agree": 3, "disagree": 0}, "on_each_pair's_order": {"agree": 3, "disagree": 0}}, "r²SCAN against r²SCAN+rVV10": {"on_each_member's_sign": {"agree": 3, "disagree": 0}, "on_each_pair's_order": {"agree": 3, "disagree": 0}, "mean_difference": -0.192, "mean_absolute_difference_as_percent_of_the_mean_size": 12.9, "mean_absolute_difference_in_changes_between_members_as_percent_of_their_mean_size": 11.9}, "PBEsol against r²SCAN+rVV10": {"on_each_member's_sign": {"agree": 3, "disagree": 0}, "on_each_pair's_order": {"agree": 3, "disagree": 0}, "mean_difference": -0.281, "mean_absolute_difference_as_percent_of_the_mean_size": 19.0, "mean_absolute_difference_in_changes_between_members_as_percent_of_their_mean_size": 23.8}, "LDA against r²SCAN+rVV10": {"on_each_member's_sign": {"agree": 3, "disagree": 0}, "on_each_pair's_order": {"agree": 3, "disagree": 0}, "mean_difference": -0.178, "mean_absolute_difference_as_percent_of_the_mean_size": 12.0, "mean_absolute_difference_in_changes_between_members_as_percent_of_their_mean_size": 24.5}, "one-shot HSE06 against r²SCAN+rVV10": {"on_each_member's_sign": {"agree": 3, "disagree": 0}, "on_each_pair's_order": {"agree": 3, "disagree": 0}, "mean_difference": -0.26, "mean_absolute_difference_as_percent_of_the_mean_size": 17.5, "mean_absolute_difference_in_changes_between_members_as_percent_of_their_mean_size": 29.8}, "HSE06 against r²SCAN+rVV10": {"on_each_member's_sign": {"agree": 3, "disagree": 0}, "on_each_pair's_order": {"agree": 3, "disagree": 0}, "mean_difference": -0.263, "mean_absolute_difference_as_percent_of_the_mean_size": 17.7, "mean_absolute_difference_in_changes_between_members_as_percent_of_their_mean_size": 31.8}}}, {"quantity": "the film's energy over the compound's usual crystal, against free H2O at 0 K, in meV per cation", "methods_and_checks": ["Single points, in VASP unless another code is named, on r²SCAN+rVV10 structures that the learned potential PET-MAD searched, at 0 K with static nuclei. One-shot HSE06 is HSE06's energy and levels on r²SCAN+rVV10's orbitals, without self-consistency. It hasn't been checked against measurements. A search with twice the effort, from another seed, found a lower form, by over 0.02 J/m², in 3 of 34 films with an ending or moved ions that keep their phase. The largest gain was 0.09 J/m², or 8% of their mean surface energy. The records give the forms so found, but a film with no such start may have missed as much."], "members": [{"member": "HfO2", "r²SCAN+rVV10": 471.3, "r²SCAN": 433.5, "PBEsol": 404.6, "LDA": 421.1, "one-shot HSE06": 421.2, "HSE06": 420.5}, {"member": "ZrO2", "r²SCAN+rVV10": 427.4, "r²SCAN": 391.9, "PBEsol": 371.4, "LDA": 388.1, "one-shot HSE06": 388.9, "HSE06": 388.7}, {"member": "Hf0.5Zr0.5O2", "r²SCAN+rVV10": 444.2, "r²SCAN": 407.5, "PBEsol": 384.2, "LDA": 401.0, "one-shot HSE06": 400.6, "HSE06": 399.9}], "agreement": {"margin": 3.0, "all methods": {"on_each_member's_sign": {"agree": 3, "disagree": 0}, "on_each_pair's_order": {"agree": 3, "disagree": 0}}, "r²SCAN against r²SCAN+rVV10": {"on_each_member's_sign": {"agree": 3, "disagree": 0}, "on_each_pair's_order": {"agree": 3, "disagree": 0}, "mean_difference": -36.7, "mean_absolute_difference_as_percent_of_the_mean_size": 8.2, "mean_absolute_difference_in_changes_between_members_as_percent_of_their_mean_size": 5.2}, "PBEsol against r²SCAN+rVV10": {"on_each_member's_sign": {"agree": 3, "disagree": 0}, "on_each_pair's_order": {"agree": 3, "disagree": 0}, "mean_difference": -60.9, "mean_absolute_difference_as_percent_of_the_mean_size": 13.6, "mean_absolute_difference_in_changes_between_members_as_percent_of_their_mean_size": 24.4}, "LDA against r²SCAN+rVV10": {"on_each_member's_sign": {"agree": 3, "disagree": 0}, "on_each_pair's_order": {"agree": 3, "disagree": 0}, "mean_difference": -44.2, "mean_absolute_difference_as_percent_of_the_mean_size": 9.9, "mean_absolute_difference_in_changes_between_members_as_percent_of_their_mean_size": 24.8}, "one-shot HSE06 against r²SCAN+rVV10": {"on_each_member's_sign": {"agree": 3, "disagree": 0}, "on_each_pair's_order": {"agree": 3, "disagree": 0}, "mean_difference": -44.1, "mean_absolute_difference_as_percent_of_the_mean_size": 9.8, "mean_absolute_difference_in_changes_between_members_as_percent_of_their_mean_size": 26.4}, "HSE06 against r²SCAN+rVV10": {"on_each_member's_sign": {"agree": 3, "disagree": 0}, "on_each_pair's_order": {"agree": 3, "disagree": 0}, "mean_difference": -44.6, "mean_absolute_difference_as_percent_of_the_mean_size": 10.0, "mean_absolute_difference_in_changes_between_members_as_percent_of_their_mean_size": 27.6}}}, {"quantity": "the film's gap, in eV", "methods_and_checks": ["Single points, in VASP unless another code is named, on r²SCAN+rVV10 structures that the learned potential PET-MAD searched, at 0 K with static nuclei. One-shot HSE06 is HSE06's energy and levels on r²SCAN+rVV10's orbitals, without self-consistency. The crystals' ionisation energies in HSE06, one-shot or self-consistent, against 9 from photoemission on oxides and GaN: 7% off on average (our mark is 10%), and 3 are too large in size; the changes between them are 71% off (mark 50%), and 24 of 27 go the right way. This missed our marks. A search with twice the effort, from another seed, found a lower form, by over 0.02 J/m², in 3 of 34 films with an ending or moved ions that keep their phase. The largest gain was 0.09 J/m², or 8% of their mean surface energy. The records give the forms so found, but a film with no such start may have missed as much. With hydrogen on the faces, the levels depend on which of several nearly tied arrangements is lowest. In 33 of our first 94 watered films with several forms, those within 0.1 eV of each other differed by over 0.5 eV in the vacuum's step, and by up to 1.9 eV, or 30% of an ionisation energy. One-shot gaps are wider than self-consistent ones by 10% in TiO2, 32% in CeO2, and within 5% of them in our other compounds that had both."], "members": [{"member": "HfO2", "r²SCAN+rVV10": 3.98, "one-shot HSE06": 5.14, "HSE06": 5.02}, {"member": "ZrO2", "r²SCAN+rVV10": 3.63, "one-shot HSE06": 4.89, "HSE06": 4.85}, {"member": "Hf0.5Zr0.5O2", "r²SCAN+rVV10": 3.79, "one-shot HSE06": 5.06, "HSE06": 5.03}], "agreement": {"margin": 0.05, "all methods": {"on_each_member's_sign": {"agree": 3, "disagree": 0}, "on_each_pair's_order": {"agree": 2, "disagree": 0, "too_close_to_tell": 1}}, "one-shot HSE06 against r²SCAN+rVV10": {"on_each_member's_sign": {"agree": 3, "disagree": 0}, "on_each_pair's_order": {"agree": 3, "disagree": 0}, "mean_difference": 1.23, "mean_absolute_difference_as_percent_of_the_mean_size": 32.4, "mean_absolute_difference_in_changes_between_members_as_percent_of_their_mean_size": 31.4}, "HSE06 against r²SCAN+rVV10": {"on_each_member's_sign": {"agree": 3, "disagree": 0}, "on_each_pair's_order": {"agree": 2, "disagree": 0, "too_close_to_tell": 1}, "mean_difference": 1.17, "mean_absolute_difference_as_percent_of_the_mean_size": 30.7, "mean_absolute_difference_in_changes_between_members_as_percent_of_their_mean_size": 57.1}}}, {"quantity": "the crystal's ionisation energy through the film's faces, as their mean, in eV", "methods_and_checks": ["Single points, in VASP unless another code is named, on r²SCAN+rVV10 structures that the learned potential PET-MAD searched, at 0 K with static nuclei. One-shot HSE06 is HSE06's energy and levels on r²SCAN+rVV10's orbitals, without self-consistency. The crystals' ionisation energies in HSE06, one-shot or self-consistent, against 9 from photoemission on oxides and GaN: 7% off on average (our mark is 10%), and 3 are too large in size; the changes between them are 71% off (mark 50%), and 24 of 27 go the right way. This missed our marks. A search with twice the effort, from another seed, found a lower form, by over 0.02 J/m², in 3 of 34 films with an ending or moved ions that keep their phase. The largest gain was 0.09 J/m², or 8% of their mean surface energy. The records give the forms so found, but a film with no such start may have missed as much. With hydrogen on the faces, the levels depend on which of several nearly tied arrangements is lowest. In 33 of our first 94 watered films with several forms, those within 0.1 eV of each other differed by over 0.5 eV in the vacuum's step, and by up to 1.9 eV, or 30% of an ionisation energy. One-shot gaps are wider than self-consistent ones by 10% in TiO2, 32% in CeO2, and within 5% of them in our other compounds that had both."], "members": [{"member": "HfO2", "r²SCAN+rVV10": 6.88, "one-shot HSE06": 7.63, "HSE06": 7.59}, {"member": "ZrO2", "r²SCAN+rVV10": 6.79, "one-shot HSE06": 7.54, "HSE06": 7.5}, {"member": "Hf0.5Zr0.5O2", "r²SCAN+rVV10": 6.77, "one-shot HSE06": 7.53, "HSE06": 7.48}], "agreement": {"margin": 0.05, "all methods": {"on_each_member's_sign": {"agree": 3, "disagree": 0}, "on_each_pair's_order": {"agree": 2, "disagree": 0, "too_close_to_tell": 1}}, "one-shot HSE06 against r²SCAN+rVV10": {"on_each_member's_sign": {"agree": 3, "disagree": 0}, "on_each_pair's_order": {"agree": 2, "disagree": 0, "too_close_to_tell": 1}, "mean_difference": 0.753, "mean_absolute_difference_as_percent_of_the_mean_size": 11.1, "mean_absolute_difference_in_changes_between_members_as_percent_of_their_mean_size": 9.1}, "HSE06 against r²SCAN+rVV10": {"on_each_member's_sign": {"agree": 3, "disagree": 0}, "on_each_pair's_order": {"agree": 2, "disagree": 0, "too_close_to_tell": 1}, "mean_difference": 0.71, "mean_absolute_difference_as_percent_of_the_mean_size": 10.4, "mean_absolute_difference_in_changes_between_members_as_percent_of_their_mean_size": 0.0}}}, {"quantity": "the mean surface stress, in N/m", "methods_and_checks": ["Single points, in VASP unless another code is named, on r²SCAN+rVV10 structures that the learned potential PET-MAD searched, at 0 K with static nuclei. One-shot HSE06 is HSE06's energy and levels on r²SCAN+rVV10's orbitals, without self-consistency. It hasn't been checked against measurements. A search with twice the effort, from another seed, found a lower form, by over 0.02 J/m², in 3 of 34 films with an ending or moved ions that keep their phase. The largest gain was 0.09 J/m², or 8% of their mean surface energy. The records give the forms so found, but a film with no such start may have missed as much."], "members": [{"member": "HfO2", "r²SCAN+rVV10": 0.81}, {"member": "ZrO2", "r²SCAN+rVV10": 0.79}, {"member": "Hf0.5Zr0.5O2", "r²SCAN+rVV10": 0.78}]}, {"quantity": "the vacuum's level beside the polarisation's negative face, over that beside its positive one, in eV", "methods_and_checks": ["Single points, in VASP unless another code is named, on r²SCAN+rVV10 structures that the learned potential PET-MAD searched, at 0 K with static nuclei. One-shot HSE06 is HSE06's energy and levels on r²SCAN+rVV10's orbitals, without self-consistency. It hasn't been checked against measurements. A search with twice the effort, from another seed, found a lower form, by over 0.02 J/m², in 3 of 34 films with an ending or moved ions that keep their phase. The largest gain was 0.09 J/m², or 8% of their mean surface energy. The records give the forms so found, but a film with no such start may have missed as much. With hydrogen on the faces, the levels depend on which of several nearly tied arrangements is lowest. In 33 of our first 94 watered films with several forms, those within 0.1 eV of each other differed by over 0.5 eV in the vacuum's step, and by up to 1.9 eV, or 30% of an ionisation energy."], "members": [{"member": "HfO2", "r²SCAN+rVV10": -0.09, "r²SCAN": -0.09, "PBEsol": -0.11, "LDA": -0.11}, {"member": "ZrO2", "r²SCAN+rVV10": 0.04, "r²SCAN": 0.04, "PBEsol": 0.01, "LDA": 0.01}, {"member": "Hf0.5Zr0.5O2", "r²SCAN+rVV10": -0.12, "r²SCAN": -0.13, "PBEsol": -0.15, "LDA": -0.15}], "agreement": {"margin": 0.05, "all methods": {"on_each_member's_sign": {"agree": 2, "disagree": 0, "too_close_to_tell": 1}, "on_each_pair's_order": {"agree": 2, "disagree": 0, "too_close_to_tell": 1}}, "r²SCAN against r²SCAN+rVV10": {"on_each_member's_sign": {"agree": 2, "disagree": 0, "too_close_to_tell": 1}, "on_each_pair's_order": {"agree": 2, "disagree": 0, "too_close_to_tell": 1}, "mean_difference": -0.00333, "mean_absolute_difference_as_percent_of_the_mean_size": 4.0, "mean_absolute_difference_in_changes_between_members_as_percent_of_their_mean_size": 6.3}, "PBEsol against r²SCAN+rVV10": {"on_each_member's_sign": {"agree": 2, "disagree": 0, "too_close_to_tell": 1}, "on_each_pair's_order": {"agree": 2, "disagree": 0, "too_close_to_tell": 1}, "mean_difference": -0.0267, "mean_absolute_difference_as_percent_of_the_mean_size": 32.0, "mean_absolute_difference_in_changes_between_members_as_percent_of_their_mean_size": 6.2}, "LDA against r²SCAN+rVV10": {"on_each_member's_sign": {"agree": 2, "disagree": 0, "too_close_to_tell": 1}, "on_each_pair's_order": {"agree": 2, "disagree": 0, "too_close_to_tell": 1}, "mean_difference": -0.0267, "mean_absolute_difference_as_percent_of_the_mean_size": 32.0, "mean_absolute_difference_in_changes_between_members_as_percent_of_their_mean_size": 6.2}}}, {"quantity": "the polar shift in the film's middle, as a percentage of the crystal's", "methods_and_checks": ["Single points, in VASP unless another code is named, on r²SCAN+rVV10 structures that the learned potential PET-MAD searched, at 0 K with static nuclei. One-shot HSE06 is HSE06's energy and levels on r²SCAN+rVV10's orbitals, without self-consistency. It hasn't been checked against measurements. A search with twice the effort, from another seed, found a lower form, by over 0.02 J/m², in 3 of 34 films with an ending or moved ions that keep their phase. The largest gain was 0.09 J/m², or 8% of their mean surface energy. The records give the forms so found, but a film with no such start may have missed as much. With hydrogen on the faces, the levels depend on which of several nearly tied arrangements is lowest. In 33 of our first 94 watered films with several forms, those within 0.1 eV of each other differed by over 0.5 eV in the vacuum's step, and by up to 1.9 eV, or 30% of an ionisation energy."], "members": [{"member": "HfO2", "r²SCAN+rVV10": 110.0}, {"member": "ZrO2", "r²SCAN+rVV10": 111.0}, {"member": "Hf0.5Zr0.5O2", "r²SCAN+rVV10": 110.0}]}]}